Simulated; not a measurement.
{"formula": "C10H9N3O2S", "space_group": "P-1", "property": "electric field gradients and quadrupole couplings", "method": {"name": "r²SCAN+rVV10", "program": "dft", "known_error": "In our tests on 74 crystals, 83 quadrupole couplings of various elements lay typically 10% from the measured ones, and within 25% four times in five, though small ones can be far off."}, "notes": ["The gradients are for atoms at rest. Vzz is the tensor's principal value of largest size. A coupling is the size of eQVzz/h, for the isotope's tabulated quadrupole moment Q (Stone, IAEA, INDC(NDS)-0833, 2021). A site's number counts its element's sites in the structure's order.", "Our tests had no ²H, and no ¹⁴N in a molecule. Where water or a CH₃, NH₃ or NH₄ group turns, a measured coupling is an average, and can be far smaller.", "The remaining notes are on the crystal's structure and ground state.", "In a crystal of molecules, the gap in r²SCAN+rVV10 was typically 35 to 45% narrower than by G₀W₀ in our tests."], "caution": "Some of these results are doubtful; see the notes after them.", "values": {"sites": {"C1": {"Vzz_1e21_V_per_m2": 3.52, "asymmetry": 0.04}, "C2": {"Vzz_1e21_V_per_m2": -2.18, "asymmetry": 0.06}, "C3": {"Vzz_1e21_V_per_m2": 3.01, "asymmetry": 0.2}, "C4": {"Vzz_1e21_V_per_m2": 3.28, "asymmetry": 0.11}, "C5": {"Vzz_1e21_V_per_m2": 2.89, "asymmetry": 0.13}, "C6": {"Vzz_1e21_V_per_m2": 2.43, "asymmetry": 0.89}, "C7": {"Vzz_1e21_V_per_m2": 3.21, "asymmetry": 0.24}, "C8": {"Vzz_1e21_V_per_m2": 2.33, "asymmetry": 0.91}, "C9": {"Vzz_1e21_V_per_m2": -2.31, "asymmetry": 0.66}, "C10": {"Vzz_1e21_V_per_m2": 3.14, "asymmetry": 0.62}, "H1": {"Vzz_1e21_V_per_m2": 2.93, "asymmetry": 0.06, "isotope": "2H", "quadrupole_coupling_size_MHz": 0.203, "highest_NQR_line_MHz": 0.155}, "H2": {"Vzz_1e21_V_per_m2": 1.87, "asymmetry": 0.31, "isotope": "2H", "quadrupole_coupling_size_MHz": 0.129, "highest_NQR_line_MHz": 0.107}, "H3": {"Vzz_1e21_V_per_m2": 2.81, "asymmetry": 0.07, "isotope": "2H", "quadrupole_coupling_size_MHz": 0.194, "highest_NQR_line_MHz": 0.149}, "H4": {"Vzz_1e21_V_per_m2": 2.86, "asymmetry": 0.06, "isotope": "2H", "quadrupole_coupling_size_MHz": 0.198, "highest_NQR_line_MHz": 0.151}, "H5": {"Vzz_1e21_V_per_m2": 2.8, "asymmetry": 0.05, "isotope": "2H", "quadrupole_coupling_size_MHz": 0.193, "highest_NQR_line_MHz": 0.148}, "H6": {"Vzz_1e21_V_per_m2": 2.85, "asymmetry": 0.06, "isotope": "2H", "quadrupole_coupling_size_MHz": 0.197, "highest_NQR_line_MHz": 0.151}, "H7": {"Vzz_1e21_V_per_m2": 2.76, "asymmetry": 0.08, "isotope": "2H", "quadrupole_coupling_size_MHz": 0.191, "highest_NQR_line_MHz": 0.147}, "H8": {"Vzz_1e21_V_per_m2": 2.82, "asymmetry": 0.06, "isotope": "2H", "quadrupole_coupling_size_MHz": 0.195, "highest_NQR_line_MHz": 0.149}, "H9": {"Vzz_1e21_V_per_m2": 2.81, "asymmetry": 0.08, "isotope": "2H", "quadrupole_coupling_size_MHz": 0.194, "highest_NQR_line_MHz": 0.149}, "O1": {"Vzz_1e21_V_per_m2": 12.1, "asymmetry": 0.07, "isotope": "17O", "quadrupole_coupling_size_MHz": 7.47, "highest_NQR_line_MHz": 2.24}, "O2": {"Vzz_1e21_V_per_m2": 11.4, "asymmetry": 0.19, "isotope": "17O", "quadrupole_coupling_size_MHz": 7.07, "highest_NQR_line_MHz": 2.1}, "N1": {"Vzz_1e21_V_per_m2": -8.51, "asymmetry": 0.56, "Vzz_axis": "at 81° to the line to its nearest atom, an H", "isotope": "14N", "quadrupole_coupling_size_MHz": 4.21, "highest_NQR_line_MHz": 3.74}, "N2": {"Vzz_1e21_V_per_m2": -9.32, "asymmetry": 0.47, "Vzz_axis": "at 60° to its shortest bond (to C)", "isotope": "14N", "quadrupole_coupling_size_MHz": 4.61, "highest_NQR_line_MHz": 3.99}, "N3": {"Vzz_1e21_V_per_m2": -9.58, "asymmetry": 0.25, "Vzz_axis": "at 56° to its shortest bond (to C)", "isotope": "14N", "quadrupole_coupling_size_MHz": 4.73, "highest_NQR_line_MHz": 3.85}, "S": {"Vzz_1e21_V_per_m2": 5.04, "asymmetry": 0.07, "isotope": "33S", "quadrupole_coupling_size_MHz": 8.46, "highest_NQR_line_MHz": 4.24}}}, "structure": {"cell": {"a": 5.994, "b": 7.522, "c": 12.53, "alpha": 92.73, "beta": 107.65, "gamma": 111.99}, "sites": [["C", "2i", 0.0642, 0.3209, 0.4162], ["C", "2i", 0.0352, 0.0511, 0.6783], ["C", "2i", 0.1817, 0.1049, 0.3202], ["C", "2i", 0.2313, 0.2919, 0.3678], ["C", "2i", 0.1523, 0.8354, 0.5831], ["C", "2i", 0.1854, 0.7693, 0.9317], ["C", "2i", 0.2044, 0.0238, 0.6308], ["C", "2i", 0.3958, 0.7013, 0.0992], ["C", "2i", 0.4005, 0.2775, 0.9394], ["C", "2i", 0.3841, 0.7826, 0.8931], ["H", "2i", 0.1041, 0.4675, 0.4526], ["H", "2i", 0.0394, 0.2828, 0.9121], ["H", "2i", 0.0178, 0.7894, 0.8808], ["H", "2i", 0.3091, 0.079, 0.2819], ["H", "2i", 0.3975, 0.4145, 0.3659], ["H", "2i", 0.2804, 0.8119, 0.5443], ["H", "2i", 0.3936, 0.6611, 0.1807], ["H", "2i", 0.3703, 0.1472, 0.6293], ["H", "2i", 0.3743, 0.8098, 0.8079], ["O", "2i", 0.157, 0.6998, 0.2911], ["O", "2i", 0.2872, 0.4257, 0.7055], ["N", "2i", 0.1819, 0.2981, 0.8749], ["N", "2i", 0.1946, 0.7286, 0.035], ["N", "2i", 0.4075, 0.2376, 0.0428], ["S", "2i", 0.087, 0.2871, 0.7366]], "relaxed_in": "r²SCAN+rVV10", "starting_structure": "a measured one from the Crystallography Open Database"}, "ground_state": {"method": "r²SCAN+rVV10", "program": "dft", "energy_above_hull_meV_per_atom": 267, "magnetic_order": "none"}, "notes_on_the_results": {"notes": ["By Löwdin's projections, N1's p orbital along the axis of Vzz holds 1.69 electrons, and the two across it 1.27 each on average; N2's p orbital along the axis of Vzz holds 1.56 electrons, and the two across it 1.14 each on average; N3's p orbital along the axis of Vzz holds 1.62 electrons, and the two across it 1.13 each on average. These counts move charge from anions to cations, so they compare only between sites with like neighbours, and to about 0.03 electron. In our tests such counts followed large changes of a gradient, but not always those of about 10%.", "Where the asymmetry is near 1, Vzz's sign and axis say little.", "The remaining notes are on the crystal's structure and ground state.", "Its volume ends 5% smaller than in the measured structure from which it began. The calculation leaves out thermal and zero-point expansion."]}, "run_times": {"this_property": ["r²SCAN+rVV10 single point with electric field gradients (50 atoms, 100 k-points): 19 s on 16 vCPUs (AMD EPYC).", "r²SCAN+rVV10 single point (50 atoms, 100 k-points): 42 s on 16 vCPUs (AMD EPYC).", "Together these used 16 vCPU-minutes."]}}